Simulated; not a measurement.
{"formula": "Ba2NiTe2F2", "space_group": "P-4m2", "property": "electric field gradients and quadrupole couplings", "method": {"name": "r²SCAN", "program": "our DFT code", "known_error": "In our tests on 74 crystals, none a known magnet or with a U, 83 quadrupole couplings lay typically 10% from the measured ones, but small ones can be far off, and in four salts with nearly degenerate d orbitals Fe's Mössbauer splittings were mostly 1.6 to 3 times too large."}, "notes": ["The gradients are for atoms at rest. Vzz is the tensor's principal value of largest size. A coupling is the size of eQVzz/h, for the isotope's tabulated quadrupole moment Q (Stone, IAEA, INDC(NDS)-0833, 2021). A site's number counts its element's sites in the structure's order.", "Spin–orbit coupling is left out, which can move the gradients at and beside Te. In our tests it moved some heavy elements' by next to nothing, and Bi's in Bi₂Se₃ by over half.", "The gradient at Ni is less sure than the known error says. In our repeats of gradients over 0.3 × 10²¹ V/m² that passed our other checks, our DFT code's and VASP's sizes differed by over a quarter at 17 of 48 sites of Ni and 12 of 44 of Ir, against 4% of all others.", "The gradients are those of the magnetic state, whose order, uneven filling of the orbitals or slight distortion can give a site a gradient or an asymmetry that the structure's symmetry forbids. Where it makes a site's atoms differ, the largest is given. An NQR line leaves out the hyperfine field of that order, which would split it."], "caution": "Some of these results are doubtful; see the notes after them.", "values": {"sites": {"Ba": {"Vzz_1e21_V_per_m2": 2.95, "asymmetry": 0.68, "Vzz_axis": "along c", "isotope": "137Ba", "quadrupole_coupling_size_MHz": 16.8, "highest_NQR_line_MHz": 9.02}, "Ni": {"Vzz_1e21_V_per_m2": -4.44, "asymmetry": 0.0, "isotope": "61Ni", "quadrupole_coupling_size_MHz": 17.4, "highest_NQR_line_MHz": 8.7}, "Te": {"Vzz_1e21_V_per_m2": -18.2, "asymmetry": 0.74}, "F1": {"Vzz_1e21_V_per_m2": -0.15, "asymmetry": 0.0}, "F2": {"Vzz_1e21_V_per_m2": 0.38, "asymmetry": 0.0}}}, "structure": {"cell": {"a": 4.48, "c": 8.71}, "sites": [["Ba", "2g", 0, 0.5, 0.3336], ["Ni", "1a", 0, 0, 0], ["Te", "2g", 0, 0.5, 0.8664], ["F", "1c", 0.5, 0.5, 0.5], ["F", "1d", 0, 0, 0.5]], "relaxed_in": "r²SCAN", "starting_structure": "a calculated one from the Open Quantum Materials Database"}, "ground_state": {"method": "r²SCAN", "program": "our DFT code", "energy_above_hull_meV_per_atom": 65, "magnetic_order": "antiferromagnetic"}, "notes_on_the_results": {"notes": ["At Ni, Te, F1 and F2, a coarser mesh of k-points may change the gradient by up to a quarter, or by 0.04 × 10²¹ V/m² where it is small.", "The remaining notes are on the crystal's structure and ground state.", "Only some starts reach its moments, and DFT often gives such a metal moments that the real one lacks, so this one's may not be real."]}, "run_times": {"this_property": ["Our DFT code, r²SCAN single point with electric field gradients, 2 runs (14 atoms, spin-polarised): 33 s (256 k-points) and 69 s (490 k-points) on 16 vCPUs (AMD EPYC)."]}}